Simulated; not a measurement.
{"formula": "ErNiGa", "space_group": "Pnma", "property": "orbital make-up of the electronic states", "method": {"name": "r²SCAN, with Löwdin's projections of the states", "program": "our DFT code", "known_error": "In our tests on 61 crystals, our DFT code and VASP agreed within 0.05 eV on a centre and 1 point on a share nine times in ten, but another choice of orbitals often changes a share by 10 to 60% of itself, and typically moves a centre by 0.1 eV, or by 0.3 for an early metal's d and 0.7 for a metal's p."}, "notes": ["Our DFT code projects the states on free atoms' orbitals, made orthogonal by Löwdin's method, and our own script averages over energy, so counts and shares are approximate.", "A shell's centre is the mean energy of the middle 80% of its filled states, over all its element's atoms, and its marks are the means around their 10% and 90% points. Its count includes its share of the bonds, so a formally empty shell has one too.", "Energies are from the Fermi level, and states are counted down to −12 eV, or −17 for Er 5d, Ga 4s and Ga 4p. A shell may have gaps between its marks, so its centre is a mean and needn't be a level. Weight in a distant band can pull a mark far out, and the centre too.", "Densities of states are of both spins, and are converged to about 5%, except beside narrow peaks and in dips. Those at the Fermi level are averaged over about 0.1 eV, so beside a steep edge they take in its tail.", "The rest of the states lies in shells that aren't named, such as most elements' outer s, or in no orbital, as between the atoms. Most metals' empty p shells aren't projected on, so their neighbours' counts and shares take in part of that weight.", "The d shell of Er is wide enough to take in part of the neighbours' states, so its weight in the filled states and at the Fermi level can be too high.", "The remaining notes are on the crystal's structure and ground state.", "Er is calculated as trivalent, with its 4f electrons held in the core, so their moment and levels are left out. Its PAW file is pslibrary's, regenerated with an added f projector that was set by agreement with VASP."], "caution": "The crystal's structure or ground state is in some doubt; see the notes after the results.", "structure": {"cell": {"a": 6.76, "b": 4.243, "c": 7.203}, "sites": [["Er", "4c", 0.0175, 0.25, 0.1967], ["Ni", "4c", 0.2915, 0.25, 0.9066], ["Ga", "4c", 0.1779, 0.25, 0.5788]], "relaxed_in": "r²SCAN", "starting_structure": "a calculated one from the Materials Project"}, "values": {"filled_shells": {"Er 5d": {"electrons_per_atom": 2.2, "centre_eV": -2.52, "lower_mark_eV": -6.4, "upper_mark_eV": -0.4}, "Ni 3d": {"electrons_per_atom": 8.8, "centre_eV": -1.9, "lower_mark_eV": -2.8, "upper_mark_eV": -1.1}, "Ga 4s": {"electrons_per_atom": 1.2, "centre_eV": -6.76, "lower_mark_eV": -8.4, "upper_mark_eV": -2.9}, "Ga 4p": {"electrons_per_atom": 2.5, "centre_eV": -2.52, "lower_mark_eV": -5.2, "upper_mark_eV": -0.4}}, "states_at_the_fermi_level_per_eV_per_atom": 0.55, "mean_states_per_eV_per_atom_in_ranges_from_the_fermi_level": {"−1.5 to 0 eV": 0.72, "−0.3 to 0 eV": 0.55, "0 to 0.3 eV": 0.62, "0 to 1.5 eV": 0.56}, "shares_at_the_fermi_level_percent": {"Er 5d": 33, "Ga 4p": 32, "Ni 3d": 24, "Ga 4s": 2, "the rest": 9}, "states_at_the_fermi_level_per_eV_per_atom_of_its_element": {"Er 5d": 0.54, "Ni 3d": 0.4, "Ga 4s": 0.034, "Ga 4p": 0.53}}, "ground_state": {"method": "r²SCAN", "program": "our DFT code", "energy_above_hull_meV_per_atom": 0, "magnetic_order_without_4f_moments": "none"}, "notes_on_the_results": {"notes": ["Within 1.5 eV of the Fermi level the density of states, per eV and atom and averaged over about 0.1 eV, is highest (1.80) at the lower end of that range. Within 1.5 eV of the Fermi level it is lowest (0.34) at +0.85 eV.", "The remaining notes are on the crystal's structure and ground state.", "Learned potentials relaxed some other structures of this formula and put them higher, and DFT didn't calculate them, so one may still be lower."]}, "run_times": {"this_property": ["Our DFT code, r²SCAN single point with density of states (12 atoms, 270 k-points, 1,440-point k-mesh for the density of states): 43 s on 16 vCPUs (AMD EPYC)."]}}